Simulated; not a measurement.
{"formula": "ZnMn4F10", "space_group": "R-3m", "property": "magnetic ground state among collinear orders", "method": {"name": "r²SCAN+U (U = 1.7 eV on Mn)", "program": "dft", "known_error": "On oxides and halides with a U in our tests, it told rightly whether a magnet has a net moment or is an antiferromagnet in 158 of 184, missed measured ordered moments by 0.3 μB on average, and gave an order to 10 of 11 that really have none. Its competing phases and elements may have used any of our builds. Put on one zero, their energies agreed within 0.13 meV per atom in nine of ten, but about one magnetic run in fifty ended in another state."}, "notes": ["The moments are spins alone, and a site's is that within a sphere whose radius is about 0.4 of its atom's shortest bond.", "A label such as Mn1 counts that element's sites, in the structure's order.", "In our tests on five chlorides and bromides, the gap in r²SCAN with a U was up to 1.5 eV too narrow. We have tested no fluoride, whose gap may be several eV too narrow."], "caution": "Some of these results are doubtful; see the notes after them.", "values": {"magnetic_order": "antiferromagnetic", "kind_of_order_is_decided_in_this_method": true, "net_moment_μB_per_formula_unit": 0.0, "site_moments_μB": {"Mn1": [4.39, -4.39], "Mn2": [4.36, -4.36]}, "list_of_orders": [{"order": "the ground state's order (spins opposed in 2/3 of the Mn1–Mn1 pairs at 3.64 Å, 2/3 at 3.67 Å, 2/3 of the Mn1–Mn2 pairs at 3.67 Å and 1/3 of the Mn2–Mn2 pairs at 6.10 Å)", "energy_meV_per_magnetic_atom": -5.5}, {"order": "spins opposed in 2/3 of the Mn1–Mn1 pairs at 3.64 Å, 2/3 at 3.67 Å, 2/3 of the Mn1–Mn2 pairs at 3.67 Å and 2/3 of the Mn2–Mn2 pairs at 6.10 Å", "energy_meV_per_magnetic_atom": -5.5}, {"order": "spins opposed in 2/3 of the Mn1–Mn1 pairs at 3.64 Å, 1/3 at 3.67 Å, 2/3 of the Mn1–Mn2 pairs at 3.67 Å and 1/3 of the Mn2–Mn2 pairs at 6.10 Å", "energy_meV_per_magnetic_atom": -5.4}, {"order": "parallel spins", "energy_meV_per_magnetic_atom": 0}]}, "structure": {"cell": {"a": 3.644, "c": 44.204}, "sites": [["Zn", "3a", 0, 0, 0], ["Mn", "6c", 0, 0, 0.2006], ["Mn", "6c", 0, 0, 0.398], ["F", "6c", 0, 0, 0.0475], ["F", "6c", 0, 0, 0.1497], ["F", "6c", 0, 0, 0.2516], ["F", "6c", 0, 0, 0.3484], ["F", "6c", 0, 0, 0.449]], "relaxed_in": "r²SCAN+U (U = 1.7 eV on Mn)", "starting_structure": "a calculated one from the Alexandria database"}, "ground_state": {"method": "r²SCAN+U", "program": "dft", "energy_above_hull_meV_per_atom": 50}, "notes_on_the_results": {"notes": ["By their coarse meshes of k-points, the list's energies can be several meV off.", "Spins are opposed in 2/3 of the Mn1–Mn1 pairs at 3.64 Å and in 2/3 of the Mn2–Mn2 pairs at 3.64 Å.", "This is the lowest state found from 18 collinear starts. The list's distances and energies, per Mn, are from rougher runs with fewer k-points, on the structure relaxed from parallel spins. With the two compared states relaxed and with the full k-points, this state lies 5.6 meV per Mn below parallel spins. In rougher runs, whose k-points may differ, another magnetic order lies only 2.5 meV per Mn above the one that is given, and has a gap in r²SCAN+U that is about 0.4 eV narrower. The list leaves out further states, from −5.3 up."]}}